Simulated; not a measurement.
{"property": "core-level binding energies and their shifts (XPS)", "surface": "bare TiN(100)", "species": "PH3 (phosphine), adsorbed whole. Its P is bonded to 1 Ti of the surface.", "structure_from": "r²SCAN+rVV10 in our DFT code relaxed it, after a search with a learned potential. It's the lowest structure found in which the adsorbate stays whole, and its reactions, which may lead lower, weren't searched for. In that functional it lies at -0.68 eV from the clean slab and the free adsorbate.", "series": ["Core levels after adsorption of the hydrides of Si, P, S and Cl on bare TiN(100), changing the element", "Core levels after adsorption of the hydrides of group 15 on bare TiN(100), changing the element", "Core levels after adsorption of the compounds MH3 on bare TiN(100), changing the central atom M", "Core levels after adsorption of PH3 on the bare (100) faces of cubic nitrides and carbides, changing the compound", "Core levels after adsorption of PH3 on the metals, nitrides and oxides that meet in selective deposition, changing the surface"], "slab": "The slab was cut from the bulk crystal, with 4 atomic layers. The lowest 2 are held at the bulk's places. Here its cell has 52 Ti, 52 N, P and 3 H in all, on 1.16 nm², which makes 0.86 of the added species per nm².", "definition": "A binding energy is the energy that takes one electron out of that atom's core shell, with the other electrons relaxed and the nuclei held, as in the main line of an X-ray photoelectron spectrum (XPS). It counts from the Fermi level. For a shift from a gas, the clean face's work function is added. A shift is this line less the other, so that a positive one is a higher binding energy. Its initial-state part is the change in the depth of the shell's Kohn–Sham level without a hole, and its final-state part is the rest, which is negative where the hole is better screened. Satellites, multiplets and vibrations are left out.", "method": "Plane-wave PAW DFT in VASP 6.6.1, in r²SCAN, RPBE and PBEsol, all on that one structure, with a cutoff of 450 eV, real-space projectors, Gaussian smearing of 0.15 eV, a Γ-centred 3×3 mesh, and the Coulomb kernel cut off across the vacuum. The PAW files are Ti_sv, N_GW, P_GW and H. Each energy is the difference of two self-consistent total energies, with and without the hole (ΔSCF). The hole is spherical and has no spin, and the rest of the core is frozen. The runs have no spin. The electron goes to the Fermi level. Our own classical correction, for a charge and its mirror image with the calculated dipole, takes out the repulsion of the hole's periodic images. Charges are Bader's, from critic2, and count the hole's own. They're only a rough guide to a shift, since a hole makes its atom's basin swell, and the border between two atoms of one element moves easily. So a species' gain of Bader electrons overstates what the hole draws from the slab, most of all where its atom is bonded to the surface. A bond here is a distance within about 0.4 Å of the sum of two covalent radii.", "scale": "The calculation gives only differences, so each functional is made to match one measured line of each element, which no shift depends on: P 2p3/2 at 137.04 eV in PH3 gas (our estimate from the 136.87 eV of Perry et al., 1974, on a later calibration); Ti 2p3/2 at 453.8 eV from the Fermi level in titanium (as given by the X-Ray Data Booklet); N 1s at 405.52 eV in NH3 gas (as given by Jana and Herbert, 2023).", "known_errors": "Our lab check was on faces of metals, clean and with atoms or small molecules. r²SCAN missed 19 measured shifts of the substrate's own top atoms by 0.07 eV on average, or 20% of their mean size (RPBE by 0.06 eV and PBEsol by 0.06 eV), and by 0.1 at most, and had the right sign in 15 of the 15 of 0.2 eV or more. It missed 34 binding energies by 0.20 eV on average, or 0.05% (RPBE by 0.26 eV and PBEsol by 0.27 eV), and by 0.7 at most. In a change of those from one species or surface to another it missed by 0.29 eV, or 23% of the changes' mean size. That met our own marks. It had no case like this one, with such a species on this sort of substrate, so these values' errors may be larger. The scale of Ti is set in a metallic crystal, and carries over to other materials less well. On such scales r²SCAN's binding energies of gases were off from measurements by -0.1 to +0.1 eV for Sn, -1.2 to -0.3 eV for Ti, -1.1 to -0.3 eV for Cr, +0.3 to +0.4 eV for Fe and +0.2 to +0.9 eV for Co (at most 0.3%), and no other element was tested. A distance between such a line and another element's has that error too, and shifts between like compounds should be surer. On the molecules by which we chose the PAW files, r²SCAN's shifts differed on average from those of all-electron PySCF, whose whole core relaxes, by 0.25 eV for P (7%; 6 molecules; 0.10 eV in the final-state part alone), 0.09 eV for Ti (3%; 3 molecules; 0.10 eV in the final-state part alone) and 0.04 eV for N (1%; 8 molecules; 0.02 eV in the final-state part alone). In tests on Al, Cu or Ru, a line moved by 0.02 eV on average and 0.07 at most with the holes twice as far apart, at the same coverage (6 holes, in PBEsol); by 0.01 eV on average and 0.02 at most with a finer k-mesh (6 holes, in PBEsol); by 0.04 eV on average and 0.14 at most with a cutoff of 600 eV and exact projectors (6 holes, in r²SCAN). At the top of a tall species the holes' distance moved one by 0.11 eV. No thicker slab of a metal was tested. No shift of a surface species from a free molecule was checked against measurements, and such a one also has the error of the face's vacuum level. The lines are for this coverage, and include the field of the species in the other cells. In three PBEsol tests outside metals, a quarter of the coverage moved a line by 0.14 to 0.37 eV, or 14 to 27% of the species' change to the vacuum level. A line also depends on its structure: bonds 0.02 Å shorter moved one molecule's Hf 4f by 0.22 eV.", "substrate": {"about": "Its own lines are of a hole in a supercell of 128 atoms of the bulk crystal, at the slab's calculated lattice. The scales' crystals have lattices of their own, so even a pure metal's line can differ a little from the one that sets its scale.", "binding_energy_eV": {"Ti 2p3/2": {"r²SCAN": 454.73, "RPBE": 454.75, "PBEsol": 454.76}, "N 1s": {"r²SCAN": 397.22, "RPBE": 397.22, "PBEsol": 397.43}}, "clean_face's_work_function_eV": {"r²SCAN": 2.71, "RPBE": 2.63, "PBEsol": 2.91}, "work_function_with_the_species_in_r²SCAN_eV": 2.41}, "lines": [{"line": "P 2p3/2", "atom": "P1", "which_is": "P in PH3, bonded to 3 H, and to Ti of the surface", "atoms_like_it_with_itself": 1, "bond_lengths_ang": {"H": [1.42, 1.42, 1.42], "surface Ti": [2.63]}, "height_over_the_clean_face's_outermost_heavy_atom_ang": 2.5, "binding_energy_eV": {"r²SCAN": 131.82, "RPBE": 131.68, "PBEsol": 131.69}, "shifts": [{"from": "free PH3's P bonded to 3 H", "eV": {"r²SCAN": -2.51, "RPBE": -2.73, "PBEsol": -2.45}, "initial-state_part_in_r²SCAN_eV": 0.7, "final-state_part_in_r²SCAN_eV": -3.21}], "in_r²SCAN": {"bader_charge_without_and_with_the_hole_e": [1.41, 0.21], "species'_gain_of_bader_electrons_with_the_hole": 0.84, "correction_for_the_hole's_images_already_included_eV": 0.0}}, {"line": "Ti 2p3/2", "atom": "Ti2", "which_is": "surface Ti bonded to 5 N, and to P of the species", "atoms_like_it_with_itself": 1, "bond_lengths_ang": {"N": [2.08, 2.13, 2.13, 2.13, 2.14], "species P": [2.63]}, "height_over_the_clean_face's_outermost_heavy_atom_ang": -0.1, "binding_energy_eV": {"r²SCAN": 454.74, "RPBE": 454.74, "PBEsol": 454.75}, "shifts": [{"from": "the substrate's own line", "eV": {"r²SCAN": 0.01, "RPBE": -0.01, "PBEsol": -0.01}, "initial-state_part_in_r²SCAN_eV": 0.05, "final-state_part_in_r²SCAN_eV": -0.04}], "in_r²SCAN": {"bader_charge_without_and_with_the_hole_e": [1.79, 1.41], "correction_for_the_hole's_images_already_included_eV": 0.0}}], "agreement_of_the_functionals": {"shifts_whose_sign_they_agree_on": 1, "shifts_whose_sign_they_disagree_on": 0, "other_shifts_within_0.1_eV_of_zero_in_one_or_more": 1, "their_mean_span": "0.15 eV, or 12% of the shifts' mean size"}, "clean_face's_top_atoms'_binding_energies_in_r²SCAN_eV": ["Ti bonded to 5 N, 0.2 Å deep: 454.80", "Ti bonded to 6 N, 2.2 Å deep: 454.55"], "structure": {"about": "In Å, with z along the outward normal. The atoms with lines are numbered, and the rest of the species and the slab's nearest atoms follow.", "cell_ang": [[10.77, 0.0, 0.0], [0.0, 10.77, 0.0], [0.0, 0.0, 20.0]], "atoms": ["P1 0.00 0.00 0.00", "Ti2 -0.01 -0.07 -2.63", "H 0.35 -1.12 0.79", "H 0.84 0.92 0.67", "H -1.18 0.32 0.72", "N -0.01 -0.07 -4.71", "N 0.41 -2.16 -2.56", "N 2.08 0.35 -2.56", "N -2.09 -0.49 -2.56", "N -0.42 2.02 -2.55", "Ti -2.06 -0.48 -4.70", "Ti -0.42 1.98 -4.70", "Ti 0.41 -2.12 -4.70", "Ti 2.05 0.34 -4.70", "Ti -1.67 -2.56 -2.71", "Ti 2.49 -1.73 -2.71", "Ti -2.50 1.59 -2.71", "Ti 1.66 2.42 -2.71"]}, "run_times": ["the ground state of a slab in VASP, in PBEsol and then RPBE and then r²SCAN (108 atoms): 3,197 s on 16 vCPUs (AMD EPYC).", "a core hole of a slab in VASP, in PBEsol and then RPBE and then r²SCAN, 2 runs (108 atoms): 3,635 to 4,121 s each on 16 vCPUs (AMD EPYC)."]}